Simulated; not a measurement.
{"formula": "NaB3H8", "space_group": "Pmn2_1", "property": "effective masses", "method": {"name": "r²SCAN+rVV10 without spin–orbit coupling or phonons, as the bare bands' conductivity masses, averaged over each edge's carriers at 300 K", "program": "The DFT code and BoltzTraP2 26.3.1", "known_error": "In our tests against HSE06 with spin–orbit coupling, r²SCAN's mean masses were 8% off for the electrons of 12 semiconductors and 13% off for the holes of nine, which were mostly too light."}, "notes": ["A carrier's mass is the harmonic mean over directions.", "The distance to the next band is the least at one k-point, among the states within 0.1 eV of the edge.", "Coordinates of k are in the reciprocal axes of the conventional cell.", "The remaining notes are on the crystal's structure and ground state.", "The gap in r²SCAN+rVV10 is typically 20 to 30% too narrow, by our tests."], "caution": "Some of these results are doubtful; see the notes after them.", "structure": {"cell": {"a": 7.587, "b": 5.768, "c": 4.394}, "sites": [["Na", "2a", 0, 0.0698, 0], ["B", "2a", 0, 0.496, 0.3828], ["B", "4b", 0.117, 0.7478, 0.5036], ["H", "2a", 0, 0.3206, 0.5338], ["H", "2a", 0, 0.4669, 0.1116], ["H", "4b", 0.1747, 0.7689, 0.7575], ["H", "4b", 0.1806, 0.5525, 0.4315], ["H", "4b", 0.1845, 0.8719, 0.3156]], "relaxed_in": "r²SCAN+rVV10", "starting_structure": "a measured one from the Crystallography Open Database"}, "values": {"electron_mass_mₑ": 1.9, "electron_masses_by_direction_mₑ": {"along c": 1.4, "along a": 1.5, "along b": 4.1}, "electron_density_of_states_mass_mₑ": 3.1, "effective_density_of_conduction_states_at_300_K_per_cm3": 1.4e+20, "conduction_bottom_at": "near k = (0, 0.2, 0)", "distance_to_the_next_conduction_band_eV": 0.48, "hole_mass_mₑ": 2.5, "hole_masses_by_direction_mₑ": {"along b": 1.8, "along a": 3.1, "along c": 3.3}, "hole_density_of_states_mass_mₑ": 4.8, "effective_density_of_valence_states_at_300_K_per_cm3": 2.6e+20, "valence_top_at": "Γ", "distance_to_the_next_valence_band_eV": 0.03}, "ground_state": {"method": "r²SCAN+rVV10", "program": "dft", "energy_above_hull_meV_per_atom": 56, "magnetic_order": "none"}, "notes_on_the_results": {"notes": ["HSE06 puts the valence top at zone-boundary point k = (0, 0.5, 0), so the holes' masses may differ from these.", "The remaining notes are on the crystal's structure and ground state.", "Its volume ends 8% smaller than in the measured structure from which it began, which is beyond the usual error."]}, "run_times": {"this_property": ["r²SCAN+rVV10 single point with band energies, 5 runs (24 atoms, 48 k-points): from 6 s (bands at 60 k-points) to 14 s (bands at 320 k-points) on 16 vCPUs (AMD EPYC), summing to 57 s.", "r²SCAN+rVV10 single point with band energies (24 atoms, 48 k-points, bands at 1 k-point): 7 s on 4 vCPUs (AMD EPYC).", "BoltzTraP2, band interpolation and Boltzmann transport (24 atoms, 5 bands, 562 irreducible k-points): 5 s on 4 vCPUs (AMD EPYC).", "Together these used 16 vCPU-minutes."]}}